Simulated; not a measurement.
{"formula": "Ca4Pt4Ge3", "space_group": "C2/c", "property": "relaxed structure and formation energy", "method": {"name": "r²SCAN", "program": "our DFT code", "known_error": "On alloys and other crystals with few anions or none in our tests, it missed measured formation enthalpies by 0.05 eV per atom and volumes by 1.5% on average. Its competing phases and elements may have used any of our builds. Put on one zero, their energies agreed within 0.13 meV per atom in nine of ten, but about one magnetic run in fifty ended in another state."}, "notes": ["A learned potential took the relaxation's first steps, and DFT finished it. No distortion of lower symmetry was looked for, except any that an order of spins or orbitals brings, so the crystal may be unstable against one.", "The values with spin–orbit coupling rest on a further run, with no atom moved. All the others leave it out. In our tests on six compounds, our DFT code and VASP differed by 0.01 eV per atom on average in the coupling's effect on the formation energy.", "The hull is built from a list of measured and predicted phases of these elements, in the same method. Most of those were relaxed by a learned potential and then loosely by DFT, which in a few left the potential's cell as it was.", "In our tests the cohesive energies of 22 transition metals missed by 0.4 eV per atom on average, and a compound carries its elements' errors in proportion.", "The states at the Fermi level are averaged over about 0.1 eV.", "A label such as Ca1 counts that element's sites, in the structure's order.", "The formation energy is relative to fcc Ca, fcc Pt and diamond Ge."], "values": {"formation_energy_eV_per_atom": -1.022, "energy_above_hull_meV_per_atom": 0, "cohesive_energy_eV_per_atom": 4.9, "band_gap_eV": 0.0, "states_at_fermi_level_per_eV_per_atom": 0.28, "unenhanced_sommerfeld_coefficient_mJ_per_K2_per_mol_of_atoms": 0.67, "density_g_per_cm3": 8.53, "volume_Å3_per_atom": 20.5, "magnetic_order": "none", "formation_energy_with_spin_orbit_eV_per_atom": -0.998, "band_gap_with_spin_orbit_eV": 0.0, "states_at_fermi_level_with_spin_orbit_per_eV_per_atom": 0.27, "dimensions_of_bonding": 3, "is_polar": false, "nearest_neighbours_Å": {"Pt–Ge": 2.47, "Ca–Pt": 2.93}, "neighbours": {"Ca1": "5 Pt at 2.93 to 3.11 Å, 5 Ge at 3.02 to 3.48 Å and 5 Ca at 3.47 to 3.78 Å", "Ca2": "7 Pt at 2.96 to 3.45 Å, 5 Ge at 3.04 to 3.61 Å and 4 Ca at 3.50 to 3.78 Å [1 more Ge at 4.33 Å]", "Pt1": "3 Ge (1 at 2.55, 1 at 2.56 and 1 at 2.60 Å), 6 Ca at 2.93 to 3.16 Å and 1 Pt at 2.97 Å", "Pt2": "3 Ge (1 at 2.47, 1 at 2.51 and 1 at 2.54 Å), 1 Pt at 2.94 Å and 6 Ca at 2.96 to 3.45 Å", "Ge1": "4 Pt (2 at 2.55 and 2 at 2.60 Å) and 8 Ca at 3.23 to 3.48 Å [distorted icosahedron]", "Ge2": "4 Pt at 2.47 to 2.56 Å and 5 Ca at 3.02 to 3.19 Å [1 more Ca at 3.61 Å]"}, "lowest_mixture_of_other_formulas": [{"formula": "CaPtGe", "space_group": "Pnma", "share_of_atoms": 0.545, "formation_energy_eV_per_atom": -0.979, "structure_is_from": "the Materials Project"}, {"formula": "Ca2Pt2Ge", "space_group": "C2/c", "share_of_atoms": 0.455, "formation_energy_eV_per_atom": -1.033, "structure_is_from": "the Materials Project"}], "energy_above_that_mixture_meV_per_atom": -19}, "structure": {"cell": {"a": 21.157, "b": 5.709, "c": 7.966, "beta": 110.35}, "sites": [["Ca", "8f", 0.0679, 0.139, 0.1758], ["Ca", "8f", 0.1703, 0.3783, 0.9088], ["Pt", "8f", 0.0615, 0.357, 0.5268], ["Pt", "8f", 0.2192, 0.1392, 0.3237], ["Ge", "4e", 0, 0.617, 0.25], ["Ge", "8f", 0.1709, 0.1332, 0.5707]], "relaxed_in": "r²SCAN", "before_relaxation": {"source": "a guess, made by putting other elements into another crystal's structure, and relaxing or resizing it with learned potentials", "space_group": "C2/c", "cell": {"a": 21.123, "b": 5.723, "c": 7.948, "beta": 109.95}, "sites": [["Ca", "8f", 0.0686, 0.1377, 0.177], ["Ca", "8f", 0.1701, 0.3761, 0.9082], ["Pt", "8f", 0.0614, 0.3637, 0.5234], ["Pt", "8f", 0.2203, 0.1393, 0.3249], ["Ge", "4e", 0, 0.6241, 0.25], ["Ge", "8f", 0.1709, 0.1312, 0.5706]]}}, "notes_on_the_results": {"notes": ["Learned potentials relaxed some other structures of this formula and put them higher, and DFT didn't calculate them. The nearest is in space group Cmcm, and is estimated to lie about 95 meV per atom higher.", "The relaxed crystal is itself among the listed phases, one built by analogy with a form of Ca₄Pd₄Si₃.", "No lower state came from starting with parallel spins."]}, "run_times": {"relaxation_and_ground_state": ["The learned potential PET-MAD, first guess at the structure, which DFT may not use (22 atoms): 13 s on 4 vCPUs (AMD EPYC).", "Our DFT code, r²SCAN single point (22 atoms, 24 k-points, spin-polarised): 71 s on 4 vCPUs (Intel Xeon).", "Our DFT code, r²SCAN single point, 4 runs (22 atoms): from 9 s (72 k-points, light settings) to 24 s (200 k-points) on 16 vCPUs, summing to 76 s.", "Our DFT code, r²SCAN relaxation (22 atoms, 96 k-points, 6 steps): 27 s on 16 vCPUs (AMD EPYC).", "Our DFT code, r²SCAN single point with band energies (22 atoms, 135 k-points, bands at 157 k-points): 60 s on 16 vCPUs (AMD EPYC).", "Our DFT code, r²SCAN single point with density of states (22 atoms, 48 k-points, 384-point k-mesh for the density of states): 39 s on 16 vCPUs (Intel Xeon).", "Our DFT code, r²SCAN+SOC single point with density of states (22 atoms, 48 k-points, 384-point k-mesh for the density of states): 2.0 min on 16 vCPUs (Intel Xeon).", "Together these used 91 vCPU-minutes."]}}